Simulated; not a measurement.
{"formula": "BaGe2O5", "space_group": "Cmce", "property": "point defect", "of": {"defect": "K on Ba's site"}, "method": {"name": "HSE06 supercell at one k-point, with the atoms held where r²SCAN left them after a search in PBEsol, and corrected for its size", "program": "VASP 6.6.1, with our DFT code for the band gap and the permittivities, and pydefect 0.10.1 for the correction", "known_error": "Only two deep acceptors' levels were checked, which were 0.06 and 0.13 eV deeper than measured; it binds localised holes less deeply than our study in r²SCAN, by up to 2 eV in the widest gaps."}, "notes": ["Charges from +1 to −1 were calculated, in a supercell of 96 atoms whose images lie 9.7 Å apart. There, at one mean-value k-point, away from Γ, VASP relaxed eight defect structures with PBEsol, and then, with r²SCAN, the best at each charge that the defect held. A relaxation stops, often at its first step in the second functional, once it is predicted to gain under 4 meV more in the first or 8 meV in the second, and that gain is counted. One that runs out of steps may have up to 50 meV left. The size correction (after Kumagai and Oba) uses a static permittivity of 11.1 to 14.9 by axis.", "Only the nearest neighbours are listed, so longer bonds may be left out.", "The remaining notes are on the crystal's structure and ground state.", "The measured crystal that matches it was made under high pressure, and may be only metastable at normal pressure.", "The gap in r²SCAN is typically 20 to 30% too narrow, by our tests."], "caution": "Some of these results are doubtful; see the notes after them.", "values": {"host_band_gap_eV": 3.91, "stable_charges": [0, -1], "further_charges_may_be_stable": true, "transition_levels": [{"charges": "0/-1", "above_valence_band_eV": 0.7, "below_conduction_band_eV": 3.21}]}, "structure": {"cell": {"a": 5.546, "b": 9.874, "c": 14.359}, "sites": [["Ba", "8f", 0, 0.1629, 0.0806], ["Ge", "8f", 0, -0.0041, 0.359], ["Ge", "8f", 0, 0.1721, 0.8176], ["O", "8e", 0.25, 0.2536, 0.25], ["O", "8f", 0, -0.0055, 0.2386], ["O", "8f", 0, 0.1676, 0.3989], ["O", "16g", 0.2437, 0.0903, 0.9063]], "relaxed_in": "r²SCAN", "starting_structure": "a measured one from the Crystallography Open Database"}, "ground_state": {"method": "r²SCAN", "program": "our DFT code", "energy_above_hull_meV_per_atom": 29, "magnetic_order": "none"}, "notes_on_the_results": {"notes": ["VASP then ran HSE06 on two of the defect's structures and on the perfect cell, with the atoms held. Those are the states that were stable in r²SCAN or might become so, and the hybrid hasn't tested any other charge. The valence-band top is the perfect cell's highest level, moved by r²SCAN's step from its k-point to the true top, and the gap of 3.9 eV is HSE06's by our DFT code.", "As the Fermi level rises through the gap, the defect's charge goes from 0 to −1. (0/−1) lies 0.70 eV above the valence-band top and 3.21 eV below the conduction-band bottom. No positive state was found to be stable in the gap (but no starting structure put a second hole into the first one's distortion).", "Counting from the valence-band top, the study from r²SCAN's energies, in the same gap, has (0/−1) at 1.13 eV. That study's energy at a charge of 0 isn't plain r²SCAN's, whose self-interaction tends to spread a carrier. The trapped hole's energy is taken from its orbital, as calculated in the same structure without that carrier.", "At a charge of −1, it has 12 O at 2.80 to 3.09 Å and 3 Ge at 3.30 to 3.38 Å, where Ba had 12 O at 2.79 to 3.10 Å and 3 Ge at 3.34 to 3.40 Å. At a charge of 0, with one unpaired electron and 74% of the atoms' spin on one O, it has 12 O at 2.79 to 3.23 Å and 3 Ge at 3.29 to 3.40 Å, where Ba had 12 O at 2.79 to 3.10 Å and 3 Ge at 3.34 to 3.40 Å.", "With self-interaction taken out, the study in r²SCAN traps a hole 1.13 eV from the valence-band top, at a charge of 0. Methods can differ by half an eV or more on such a carrier, even on one structure.", "HSE06 often makes so wide a gap too narrow, by a few tenths of an eV or, in the widest, by over 2 eV, so levels may lie further from one edge or both than is given, and one just inside the true gap may be missed."]}, "run_times": {"this_property": ["Our DFT code, r²SCAN single point (32 atoms, 32 k-points): 18 s on 4 vCPUs (AMD EPYC).", "Our DFT code, HSE06 single point (32 atoms, 32 k-points): 2.7 min on 16 vCPUs (AMD EPYC).", "Our DFT code, r²SCAN single point with band energies (32 atoms, 54 k-points, bands at 4 k-points): 33 s on 4 vCPUs (AMD EPYC).", "Our DFT code, r²SCAN DFPT Γ-point phonons, permittivity and Born charges with their ground state (32 atoms, 50 k-points, further k-points of its own for the field's response): 3.4 min on 16 vCPUs (AMD EPYC).", "pydefect, finite-size charge corrections, 17 runs: 2 to 5 s each on 4 vCPUs (AMD EPYC), summing to 50 s.", "Its runs, timed or not, include those on the perfect crystal, and the semilocal search for the defect's structures."]}}